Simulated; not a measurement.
{"formula": "CsDyZnSe3", "space_group": "Cmcm", "property": "Bader charges", "method": {"name": "r²SCAN+rVV10, with Bader's analysis of the density", "program": "our DFT code", "known_error": "In our tests on ten compounds of lanthanides with 4f in the core, our DFT code's charge on the lanthanide was 0.03 to 0.08 e higher than VASP's, and no other element's differed by more."}, "notes": ["A Bader charge is not an oxidation state: in a salt it's usually smaller, and in an alloy it also counts how the atoms share the space.", "Our own script averages the atoms' charges, and gives any maximum of the density on a bond between two like atoms of a non-metal or metalloid to those atoms.", "The remaining notes are on the crystal's structure and ground state.", "Dy is calculated as trivalent, with its 4f electrons held in the core, so their moment and levels are left out. Its PAW file is pslibrary's, regenerated with an added f projector that was set by agreement with VASP.", "The gap in r²SCAN+rVV10 is usually too narrow, but the 4f levels that are left out, above all Pr's and Tb's, can really lie inside a wide gap, and make the real one narrower still."], "values": {"mean_charges_e": {"Cs": 0.81, "Dy": 1.89, "Zn": 0.73, "Se": -1.14}, "mean_basin_volumes_Å3": {"Cs": 37.3, "Dy": 16.1, "Zn": 14.2, "Se": 36.4}}, "structure": {"cell": {"a": 4.119, "b": 15.79, "c": 10.877}, "sites": [["Cs", "4c", 0, 0.259, 0.25], ["Dy", "4a", 0, 0, 0], ["Zn", "4c", 0, 0.5407, 0.25], ["Se", "4c", 0, 0.9459, 0.25], ["Se", "8f", 0, 0.3809, 0.5582]], "relaxed_in": "r²SCAN+rVV10", "starting_structure": "a measured one from the Crystallography Open Database"}, "ground_state": {"method": "r²SCAN+rVV10", "program": "our DFT code", "energy_above_hull_meV_per_atom": 0, "magnetic_order_without_4f_moments": "none"}, "run_times": {"this_property": ["Our DFT code, r²SCAN+rVV10 single point with Bader charges (12 atoms, 120 k-points): 42 s on 4 vCPUs (AMD EPYC)."]}}